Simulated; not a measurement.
{"formula": "Na2CaP4O12", "space_group": "P4/nbm", "property": "effective masses", "method": {"name": "r²SCAN without spin–orbit coupling or phonons, as the bare bands' conductivity masses, averaged over each edge's carriers at 300 K", "program": "The DFT code and BoltzTraP2 26.3.1", "known_error": "In our tests against HSE06 with spin–orbit coupling, r²SCAN's mean masses were 8% off for the electrons of 12 semiconductors and 13% off for the holes of nine, which were mostly too light."}, "notes": ["A carrier's mass is the harmonic mean over directions.", "The distance to the next band is the least at one k-point, among the states within 0.1 eV of the edge.", "The remaining notes are on the crystal's structure and ground state.", "The gap in r²SCAN is typically 20 to 30% too narrow, by our tests."], "values": {"electron_mass_mₑ": 0.52, "electron_masses_by_direction_mₑ": {"in the ab plane": 0.5, "along c": 0.57}, "electron_density_of_states_mass_mₑ": 0.52, "effective_density_of_conduction_states_at_300_K_per_cm3": 9.3e+18, "conduction_bottom_at": "Γ", "distance_to_the_next_conduction_band_eV": 1.33, "hole_mass_mₑ": 2.1, "hole_masses_by_direction_mₑ": {"in the ab plane": 2.3, "along c": 1.7}, "hole_density_of_states_mass_mₑ": 1.9, "effective_density_of_valence_states_at_300_K_per_cm3": 6.5e+19, "valence_top_at": "Γ", "distance_to_the_next_valence_band_eV": 0.11}, "structure": {"origin_choice": 2, "cell": {"a": 9.645, "c": 4.95}, "sites": [["Na", "4e", 0, 0, 0], ["Ca", "2a", 0.25, 0.25, 0], ["P", "8l", 0.5319, 0.25, 0.5], ["O", "8m", 0.1369, 0.8631, 0.3712], ["O", "16n", 0.0436, 0.1889, 0.2672]], "relaxed_in": "r²SCAN", "starting_structure": "a measured one from the Crystallography Open Database"}, "ground_state": {"method": "r²SCAN", "program": "dft", "energy_above_hull_meV_per_atom": 0, "magnetic_order": "none"}, "run_times": {"this_property": ["r²SCAN single point with band energies, 5 runs (38 atoms, 24 k-points): from 12 s (bands at 21 k-points) to 44 s (bands at 320 k-points) on 16 vCPUs (AMD EPYC), summing to 2.4 min.", "r²SCAN single point with band energies (38 atoms, 24 k-points, bands at 3 k-points): 19 s on 4 vCPUs (AMD EPYC).", "BoltzTraP2, band interpolation and Boltzmann transport (38 atoms, 10 bands, 146 irreducible k-points): 6 s on 4 vCPUs (Intel Xeon).", "Together these used 39 vCPU-minutes."]}}